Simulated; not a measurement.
{"formula": "Ag3Ge5P6", "space_group": "I-43m", "property": "Bader charges", "method": {"name": "r²SCAN, with Bader's analysis of the density", "program": "our DFT code", "known_error": "In our tests on over 100 crystals, our DFT code's and VASP's mean charges of an element differed by 0.01 e in the median, and by about 0.3 e at most, in perchlorates, where our DFT code's match a calculation with all the electrons."}, "notes": ["Sites are numbered by element in the order of the structure's list, and are given only where an element's atoms differ by 0.05 e or more.", "A Bader charge is not an oxidation state: in a salt it's usually smaller, and in an alloy it also counts how the atoms share the space.", "Our own script averages the atoms' charges, and gives any maximum of the density on a bond between two like atoms of a non-metal or metalloid to those atoms."], "values": {"mean_charges_e": {"Ag": 0.13, "Ge": 0.61, "P": -0.58}, "charges_of_unlike_sites_e": {"Ge1": 0.46, "Ge2": 0.72}, "mean_basin_volumes_Å3": {"Ag": 19.1, "Ge": 17.5, "P": 22.2}}, "structure": {"cell": {"a": 10.358}, "sites": [["Ag", "12e", 0.1951, 0, 0], ["Ge", "8c", 0.2123, 0.2123, 0.2123], ["Ge", "12d", 0.25, 0.5, 0], ["P", "24g", 0.1284, 0.1284, 0.6391]], "relaxed_in": "r²SCAN", "starting_structure": "a measured one from the Crystallography Open Database"}, "ground_state": {"method": "r²SCAN", "program": "our DFT code", "energy_above_hull_meV_per_atom": 0, "magnetic_order": "none"}, "notes_on_the_results": {"notes": ["The remaining notes are on the crystal's structure and ground state.", "At its size, the gap in r²SCAN is typically 20 to 40% too narrow, by our tests, and can be under half the real one."]}, "run_times": {"this_property": ["Our DFT code, r²SCAN single point with Bader charges (28 atoms, 5×5×5 k-mesh): 65 s on 4 vCPUs (AMD EPYC)."]}}